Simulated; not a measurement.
{"formula": "AgAlSe2", "space_group": "P-4m2", "property": "Seebeck coefficient against doping and temperature", "of": {"carriers": "holes"}, "method": {"name": "Boltzmann equation at a constant relaxation time, on HSE06's bands with spin–orbit coupling, as our own script fitted them to its levels and r²SCAN's", "program": "The DFT code and BoltzTraP2 26.3.1", "known_error": "In our only tests with gaps over 1 eV in r²SCAN, on three oxides and TiCoSb, whose gaps reach 2.2 eV, it fell short of all 14 measured coefficients, typically by a third."}, "notes": ["BoltzTraP2 interpolated the bands from 190 k-points that symmetry leaves distinct, and misses further points near the edges by about 1 meV.", "Each mass is that of one parabolic band with as many holes and the same conductivity or Seebeck coefficient.", "The values without an axis are for grains of all orientations side by side.", "While one sign of carrier conducts, the coefficient depends on how the relaxation time changes with energy, and not on its length. The second set of values has scattering in proportion to the density of states, which in doped crystals missed measurements by more, nearly always falling short, and sometimes had the wrong sign.", "Doping only moves the Fermi level in the static crystal's bands, which is crude at 10²¹ per cm³. Phonon drag and polarons are left out, and whether the crystal can be so doped or so heated isn't calculated.", "The remaining notes are on the crystal's structure and ground state.", "r²SCAN+rVV10 puts Cu's and Ag's filled d levels too high, so such a compound's gap is typically 0.6 to 1.1 eV too narrow, and can close."], "caution": "Some of these results are doubtful; see the notes after them.", "structure": {"cell": {"a": 3.921, "c": 6.309}, "sites": [["Ag", "1a", 0, 0, 0], ["Al", "1c", 0.5, 0.5, 0.5], ["Se", "2g", 0, 0.5, 0.2788]], "relaxed_in": "r²SCAN+rVV10", "starting_structure": "a calculated one from the Alexandria database"}, "values": {"net_doping_per_cm3": [1e+18, 1e+19, 1e+20, 1e+21], "seebeck_coefficient_microvolt_per_K": {"300 K": [517, 333, 196, 103], "600 K": [707, 510, 323, 161], "900 K": [776, 577, 382, 196]}, "seebeck_coefficient_with_scattering_by_density_of_states_microvolt_per_K": {"300 K": [356, 169, 58, 28], "600 K": [529, 334, 161, 74], "900 K": [636, 439, 252, 120]}, "seebeck_coefficient_by_axis_microvolt_per_K": {"a": {"300 K": [510, 328, 206, 117], "600 K": [724, 527, 340, 173], "900 K": [790, 592, 395, 206]}, "c": {"300 K": [531, 341, 179, 65], "600 K": [668, 470, 280, 119], "900 K": [732, 534, 338, 158]}}, "conductivity_over_relaxation_time_1e18_per_ohm_m_s": {"300 K": [0.032, 0.3, 2.6, 24], "600 K": [0.025, 0.25, 2.4, 22], "900 K": [0.022, 0.22, 2.1, 20]}, "conductivity_over_relaxation_time_by_axis_1e18_per_ohm_m_s": {"a": {"300 K": [0.031, 0.3, 2.5, 27], "600 K": [0.026, 0.26, 2.6, 26], "900 K": [0.024, 0.24, 2.4, 24]}, "c": {"300 K": [0.033, 0.32, 3.0, 19], "600 K": [0.022, 0.22, 2.1, 15], "900 K": [0.016, 0.16, 1.5, 12]}}, "fermi_level_below_the_valence_band_top_eV": {"300 K": [-0.07, -0.01, 0.06, 0.18], "600 K": [-0.24, -0.13, 0.0, 0.15], "900 K": [-0.45, -0.27, -0.09, 0.11]}, "conductivity_mass_in_electron_masses": {"300 K": [0.89, 0.93, 1.1, 1.2], "600 K": [1.1, 1.1, 1.2, 1.3], "900 K": [1.3, 1.3, 1.3, 1.4]}, "seebeck_mass_in_electron_masses": {"300 K": [1.2, 1.3, 2.0, 3.7], "600 K": [2.6, 2.6, 2.8, 3.4], "900 K": [3.0, 3.0, 3.0, 3.1]}, "highest_power_factor_over_relaxation_time_1e10_W_per_m_K2_s": {"300 K": 26, "600 K": 57, "900 K": 77}, "doping_at_that_power_factor_per_cm3": {"300 K": 1e+21, "600 K": 1e+21, "900 K": 1e+21}, "seebeck_coefficient_at_that_power_factor_microvolt_per_K": {"300 K": 103, "600 K": 161, "900 K": 196}, "gap_of_these_bands_eV": 1.77}, "ground_state": {"method": "r²SCAN+rVV10", "program": "dft", "energy_above_hull_meV_per_atom": 36, "magnetic_order": "none"}, "notes_on_the_results": {"notes": ["The bands are r²SCAN's, corrected by a fit to HSE06's own levels at 63 k-points. Near the edges the fit misses a point that is left out of it by about 2 meV, on average.", "The bands have a gap of 1.77 eV, against a gap of 1.29 eV in r²SCAN with spin–orbit coupling.", "Within 0.3 eV of their top, the valence bands have maxima at Γ (one valley), at Γ (one valley, 0.13 eV lower) and at R (2 valleys, 0.16 eV lower). Valleys with a barrier of under 15 meV between them count as one.", "The highest power factor is sought among the dopings of 10¹⁷ to 10²¹ per cm³ that give the coefficient the carriers' own sign, and leave the Fermi level within 0.5 eV of the gap. At 300, 600 and 900 K it is still rising at one of those limits.", "The remaining notes are on the crystal's structure and ground state.", "The crystal lies 36 meV per atom above another structure of this formula, a measured one (COD 1509160) in space group I-42d."]}, "run_times": {"this_property": ["r²SCAN single point, 2 runs (4 atoms): 7 s (96 k-points) and 9 s (384 k-points) on 4 vCPUs (AMD EPYC).", "r²SCAN single point with band energies, 2 runs (4 atoms, 96 k-points): 7 s (bands at 3 k-points) and 10 s (bands at 65 k-points) on 4 vCPUs (AMD EPYC).", "r²SCAN+SOC single point with band energies, 5 runs (4 atoms, 96 k-points): from 11 s (bands at 8 k-points) to 21 s (bands at 50 k-points) on 4 vCPUs (AMD EPYC), summing to 75 s.", "r²SCAN+SOC single point with band energies (4 atoms, 96 k-points, bands at 122 k-points): 12 s on 16 vCPUs (AMD EPYC).", "Gaussian-process model of a hybrid's correction to the bands, 3 runs: 1 s each on 4 vCPUs (AMD EPYC), summing to 3 s.", "HSE06+SOC single point with band energies, 2 runs (4 atoms, 64 k-points, light settings): 34 s (bands at 28 k-points) and 53 s (bands at 20 k-points) on 16 vCPUs (AMD EPYC).", "BoltzTraP2, band interpolation and Boltzmann transport (4 atoms, 8 bands, 190 irreducible k-points): 13 s on 4 vCPUs (AMD EPYC).", "BoltzTraP2, band interpolation and search for valleys (4 atoms, 8 bands, 190 irreducible k-points): 13 s on 4 vCPUs (AMD EPYC).", "Together these used 36 vCPU-minutes."]}}